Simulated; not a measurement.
{"formula": "Na2NiO2", "space_group": "Cmc2_1", "property": "Pockels effect", "method": {"name": "r²SCAN perturbation theory for χ⁽²⁾ and the Raman tensors, and r²SCAN+U (U = 2.4 eV on Ni) for the Born charges and the vibrations at Γ, in a clamped cell at 0 K and at low optical frequency", "program": "The DFT code for χ⁽²⁾, the Raman tensors and the refractive indices for the vibrations, the Born charges and the clamped permittivity for the crystal's structure, with our own scripts for combining those by Veithen, Gonze and Ghosez's formula", "known_error": "In our tests on ten bulk crystals with gaps over 1.5 eV in r²SCAN, a main entry was typically 16% from the measured one and 0.6 to 1.3 times it, but three or four times off against films of AlN and GaN, and other entries were rougher."}, "notes": ["r is in Voigt's notation, with x, y and z along a, b and c. Symmetry gives the entries that aren't listed, and all change sign in the inverted crystal.", "Each largest value is over all polarisations of the light and directions of the field. The field's sense, which isn't given, is the one that makes r positive, and its parts' signs follow that.", "A field E changes the refractive index n by −n³rE/2.", "The remaining notes are on the crystal's structure and ground state.", "In a compound of low-spin Fe, Co or Ni without moments, the gap in r²SCAN+U can be too wide as well as too narrow."], "structure": {"cell": {"a": 2.811, "b": 10.034, "c": 8.233}, "sites": [["Na", "4a", 0, 0.1041, 0], ["Na", "4a", 0, 0.3501, 0.1781], ["Ni", "4a", 0, 0.3785, 0.8459], ["O", "4a", 0, 0.0199, 0.2578], ["O", "4a", 0, 0.2212, 0.4406]], "relaxed_in": "r²SCAN+U (U = 2.4 eV on Ni)", "starting_structure": "a measured one from the Crystallography Open Database"}, "values": {"largest_r_pm_per_V": 1.54, "largest_n3r_pm_per_V": 13.2, "largest_n3r_over_the_permittivity_along_the_field_pm_per_V": 1.57, "of_the_largest_r": {"light_polarised": "at θ = 44° from z and φ = 0° from x", "field": "at θ = 67° from z and φ = 0° from x", "electrons_part_pm_per_V": 0.75, "ions_part_pm_per_V": 0.78, "clamped_permittivity_along_the_field": 8.72, "vibrations_that_give_most": [{"frequency_cm-1": 539, "part_pm_per_V": 0.34, "kinetic_energy": "69% on O and 30% on Ni"}, {"frequency_cm-1": 170, "part_pm_per_V": 0.26, "kinetic_energy": "67% on Na and 26% on Ni"}, {"frequency_cm-1": 146, "part_pm_per_V": 0.18, "kinetic_energy": "98% on Na"}]}, "of_the_largest_n3r_over_the_permittivity": {"light_polarised": "at θ = 53° from z and φ = 0° from x", "field": "at θ = 48° from z and φ = 0° from x", "refractive_index": 2.073, "r_pm_per_V": 1.4, "electrons_part_pm_per_V": 0.76, "ions_part_pm_per_V": 0.65, "clamped_permittivity_along_the_field": 7.95, "vibrations_that_give_most": [{"frequency_cm-1": 539, "part_pm_per_V": 0.26, "kinetic_energy": "69% on O and 30% on Ni"}, {"frequency_cm-1": 170, "part_pm_per_V": 0.2, "kinetic_energy": "67% on Na and 26% on Ni"}]}, "r_pm_per_V": {"r51": -1.41, "r33": -0.67, "r13": -0.54, "r42": -0.18, "r23": -0.09}, "electrons_parts_pm_per_V": {"r51": -0.61, "r33": -0.54, "r13": -0.44, "r42": 0.03, "r23": 0.03}, "ions_parts_pm_per_V": {"r51": -0.8, "r33": -0.13, "r13": -0.09, "r42": -0.21, "r23": -0.11}, "refractive_indices_for_light_polarised": {"along a": 2.209, "along b": 1.879, "along c": 1.883}}, "ground_state": {"method": "r²SCAN+U", "program": "dft", "energy_above_hull_meV_per_atom": 0, "magnetic_order": "none"}, "notes_on_the_results": {"notes": ["The electrons' response keeps r²SCAN's own gap, which is about 1.5 eV on its k-mesh, though a mesh can miss the band edges. The cell is clamped, as above its acoustic resonances, so the part that a piezoelectric strain adds is left out.", "The product n³r is largest for about the same light and field as r.", "The third order and the refractive indices are calculated without the U, so their gap is usually narrower than the ground state's, and the electrons' response may be too large. With the U the electrons' mean linear susceptibility is 2.70, against 2.99 without it, which by Miller's rule would multiply χ⁽²⁾ by about 0.74. The clamped permittivity has the U, and so can be under n². The tests that give the known error had no crystal that needs a U.", "The structure was relaxed with older ones. The vibrations and the Born charges have the older ones too."]}, "run_times": {"this_property": ["r²SCAN+U DFPT Γ-point phonons, permittivity and Born charges with their ground state (10 atoms, 144 k-points, further k-points of its own for the field's response): 48 s on 16 vCPUs (Intel Xeon).", "r²SCAN DFPT Raman tensors and χ⁽²⁾ with their ground state (10 atoms, 192 k-points, further k-points of its own for the field's response): 66 s on 16 vCPUs (Intel Xeon).", "Together these used 30 vCPU-minutes."]}}